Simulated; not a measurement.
{"formula": "Zr4PdAg", "space_group": "Cmmm", "property": "optical response and colour of a metal", "method": {"name": "r²SCAN", "program": "dft", "known_error": "In our tests on 21 metals, its reflectance near 633 nm missed the measured one by 4 percentage points in the median, but by 19 to 28 in copper, TiN and AuAl₂, and in an earlier test by 38 in VN."}, "notes": ["The spectrum is that of independent particles, without local fields or spin–orbit coupling. The free electrons' damping isn't calculated, but taken as 0.1 eV. The transitions between bands are smeared by 0.1 eV, and their lifetimes, which would smooth peaks and dips, are left out.", "A reflectance is a flat surface's at normal incidence, and the colour is that of its mirror reflection in daylight. They and ε are means over polarisations. The film is free-standing and has that mean ε, and the sunlight is AM1.5G. The sphere is far smaller than the wavelength, and a value for a range is a mean over photon energy.", "The lowest plasmon is taken as the first energy at which ε₁ rises through zero with an ε₂ under 2, or under 5 if that zero is sharp. The strongest peak of energy loss can lie far higher. Over 8 eV ε₁ often grazes zero, so the plasmon can be many eV wide, and another zero could have counted. Its energy hasn't been tested against measurement."], "structure": {"cell": {"a": 4.586, "b": 11.774, "c": 4.591}, "sites": [["Zr", "4i", 0, 0.3407, 0], ["Zr", "4j", 0, 0.1606, 0.5], ["Pd", "2a", 0, 0, 0], ["Ag", "2c", 0.5, 0, 0.5]], "relaxed_in": "r²SCAN", "starting_structure": "a calculated one from the Open Quantum Materials Database"}, "values": {"unscreened_plasma_energy_of_free_electrons_eV": 3.7, "least_unscreened_plasma_energy_over_polarisations_eV": 3.48, "polarisation_of_plasmon_and_onset": "along b", "lowest_plasmon_eV": 13.93, "interband_onset_eV": null, "reflectance_percent": {"450 nm": 60, "550 nm": 60, "633 nm": 64, "650 nm": 64}, "permittivity_at_633_nm": {"ε1": -5.7, "ε2": 31}, "interband_ε2": {"0.5 eV": 39, "0.75 eV": 54, "1 eV": 37, "1.25 eV": 31, "1.5 eV": 32, "2 eV": 29, "3 eV": 14, "5 eV": 9.0}, "plasmonic_quality_−ε1/ε2_at_633_nm": 0.18, "colour_CIELAB": {"L*": 82, "a*": 2, "b*": 1, "C*": 2}, "sunlight_absorbed_by_an_opaque_piece_percent": 39, "daylight_through_a_10_nm_film_percent": 17, "width_of_hyperbolic_range_eV": 0.0, "absorption_of_a_small_sphere_in_water_um2_per_um3": {"400 to 700 nm": 13, "700 to 1350 nm": 3.9}, "mean_interband_ε2_from_800_to_2500_nm": 38}, "ground_state": {"method": "r²SCAN", "program": "dft", "energy_above_hull_meV_per_atom": 12, "magnetic_order": "none"}, "notes_on_the_results": {"notes": ["The free electrons' plasma energy is 3.70 eV (3.7 along a, 3.9 along b and 3.5 along c). The plasmon is given for light polarised along b, where the crystal conducts best. That polarisation's ε₁ first rises through zero at 0.56 eV, but with an ε₂ of 65 that is too damped to count as a plasmon. The lowest zero that is sharp, or has little loss, is the plasmon at 13.93 eV.", "Up to 8 eV, the mean ε₂ of the transitions between bands has local peaks of 54 at 0.8 eV and 11 at 4.4 eV. For light polarised along b, the ε₂ of the transitions between bands is already over 1 at 0.3 eV, the lowest energy that is looked at, so no onset is given. A clear window, in which it stays under 1 just above the plasmon, is looked for only where the plasmon lies under 5 eV.", "At 633 nm, depending on the polarisation, it reflects 62% along a, 67% along b and 63% along c, a contrast of 6 points by the unrounded values.", "Between 0.5 and 5 eV, a small sphere of it in water absorbs with its most prominent peak at 3.64 eV, where its cross-section for each volume is 46 μm² per μm³ and ε is −0.90 + 6.1i for the polarisation that absorbs most. By 5 eV that cross-section has risen further, to 59. The sphere's plasmon needs ε₁ near −3.5 and a small ε₂.", "From 3.76 eV to 4.92 eV, ε₁ is negative for one polarisation and positive for another, and that is the widest of several such stretches. But to count as hyperbolic it has to be larger in size than ε₂ in both, and no such range is 0.05 eV wide. Within that stretch it comes nearest at 3.89 eV, where ε is −1.4 + 9.5i along a, 1.1 + 6.4i along b and −1.6 + 9.1i along c.", "The remaining notes are on the crystal's structure and ground state.", "The crystal lies 12 meV per atom above another structure of this formula, one from OQMD in space group P4/mmm."]}, "run_times": {"this_property": ["r²SCAN single point with independent-particle optics (6 atoms, 480 k-points, 240-point k-mesh for the optics, 105 bands, k·p interpolation between the k-points): 77 s on 4 vCPUs (AMD EPYC)."]}}